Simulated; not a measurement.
{"material": "amorphous SiO₂/largely crystalline HfO₂ with an oxide layer of 50% Ca and 50% Pb", "family": "dipole layers between amorphous silica and largely crystalline hafnia", "design": {"dopant": "Ca", "codopant": "Pb", "share": 50}, "added_cations_1e14_per_cm2": {"Ca": 3.63, "Pb": 3.63}, "method": "Learned potentials made this structure. NEP89 quenched the two films, and PET-MAD relaxed them, and then, with every mass set to 25 u, melted the middle of the stack at 5000 K, held it at 3200 K for 4.5 ps, cooled it to 1400 K in 9 ps and then to 100 K, and relaxed it. r²SCAN at 500 eV (PAW, Γ point, dipole correction) then relaxed it for up to 12 steps, towards 0.12 eV/Å. Atoms tagged 0 stayed where the potentials put them, and those tagged 2 moved as one body. The undoped stacks' and crystalline oxides' values were calculated beforehand in the DFT code, with the same PAW files. A threshold shift is the vacuum step of a blank, which is the same stack with a layer of HfO₂, less this stack's.", "check_against_measurements": "This method missed its check: for six elements, differences between mean shifts were 0.32 V off, where 0.25 was allowed and predicting no change gives 0.44. That supports a large change's direction, and not its size. The other quantities are unchecked. No measured shift was compared for Ca. No measured shift was compared for Pb.", "limits": "There is no silicon channel, gate metal or fixed charge, and the layer was put at the interface by hand. The potentials have no explicit long-range electrostatics. PET-MAD's energies favour large dipoles more than r²SCAN's do, so it probably exaggerates differences between layers. The slab's free faces can set its gap. The melt's height is fixed by an assumed volume for each oxide, which the added thickness mostly repeats.", "note": "This is one small glass. Its step scatters from glass to glass by 0.6 to 1.2 V, depending on the layer, so only the mean of many is a prediction. A state's shares are as the DFT code divides it among the atoms, and another division would give other shares.", "zero_of_the_shifts": "The blank only adds HfO₂ to HfO₂, which should shift nothing, yet its vacuum step lies 0.26 ± 0.05 V from that of the stack with no layer, for an unknown cause. So the zero of these shifts is unsure by about that much, and those from the blank were mostly more negative than the measured ones.", "threshold_shift_of_all_cells_V": {"mean": -0.841, "standard_error": 0.073, "cells": 128, "mean_from_the_stack_with_no_layer": -0.576}, "r2SCAN": {"vacuum_step_hafnia_less_silica_eV": 0.419, "slab_gap_eV": 3.501, "highest_filled_state_shares": {"O": 0.95, "Si": 0.0, "Hf": 0.04, "Pb": 0.0, "Ca": 0.0}, "lowest_empty_state_shares": {"O": 0.41, "Si": 0.0, "Hf": 0.07, "Pb": 0.46, "Ca": 0.05}, "threshold_shift_V": -1.979, "largest_force_left_eV_per_angstrom": 0.108, "dopants": {"Ca": {"effective_coordination_number": 5.21, "oxygen_bond_angstrom": 2.352, "share_of_its_oxygens_on_Si": 0.29, "share_of_its_oxygens_on_Hf": 0.71}, "Pb": {"effective_coordination_number": 3.16, "oxygen_bond_angstrom": 2.304, "share_of_its_oxygens_on_Si": 0.45, "share_of_its_oxygens_on_Hf": 0.55}}, "Si_O_Si_bridges": 45, "oxygens_on_one_Si": 6, "O_O_bonds": 0}, "structure_from_the_learned_potentials": {"cell_angstrom": [10.5, 10.5, 29.0], "elements": "O O Si O O O O Si Si O O Si O O O Si O O Si Si Si O O Si O O O Si O O Si Si O O O O O Si Si O O O Si Si O O Si O O Si O O O O O O O O O Si O Si Si O O O O Si Si O O Si O Hf O Hf O Hf Hf O O Hf Hf O O O O Hf O O O O O O O Hf O Hf O Hf O Hf O O Hf O O Hf O O O Hf O Hf O O O O O Hf O O O Hf O O O O Hf Hf O Hf Hf Hf O O O Hf O O O O O Hf O Pb Ca Pb O O O O Ca Ca O Pb O Pb Ca O", "tags": "0111010001010011100100100000110011000100101011101110101000011010111101111122111211212222112221121111121221112222222211111211121212211212222112221111111111111111", "positions_angstrom": [[2.293, 9.936, 7.107], [6.704, 0.252, 10.578], [4.821, 7.794, 11.769], [2.64, 5.498, 10.647], [10.026, 10.475, 7.312], [8.58, 7.282, 13.431], [7.614, 9.796, 6.003], [3.198, 8.731, 6.512], [0.568, 2.601, 8.58], [3.547, 3.826, 13.142], [9.346, 1.275, 5.215], [3.544, 0.172, 11.271], [1.461, 1.271, 8.587], [9.196, 4.045, 5.346], [5.884, 3.05, 12.172], [6.395, 6.227, 9.73], [6.208, 7.882, 12.593], [6.15, 9.936, 8.159], [1.002, 10.329, 8.006], [6.993, 4.061, 11.647], [3.392, 6.002, 7.388], [3.493, 7.612, 7.665], [7.108, 5.341, 12.633], [0.441, 7.893, 5.712], [5.853, 1.203, 6.197], [0.282, 7.858, 7.354], [1.754, 5.787, 7.455], [6.083, 5.442, 6.654], [7.636, 6.969, 10.619], [4.159, 0.426, 9.78], [0.398, 6.431, 8.164], [9.341, 2.633, 6.136], [6.54, 4.674, 10.201], [3.807, 3.187, 10.537], [2.081, 8.043, 5.44], [0.166, 2.857, 7.038], [4.703, 9.292, 6.03], [2.986, 4.262, 9.677], [6.062, 10.117, 6.542], [10.09, 9.16, 5.131], [1.315, 5.893, 13.042], [6.029, 2.026, 8.658], [2.401, 6.376, 11.97], [9.2, 10.286, 5.907], [0.924, 9.339, 9.304], [1.546, 3.731, 9.171], [0.623, 0.711, 12.244], [9.614, 5.577, 7.568], [4.017, 1.3, 12.334], [4.272, 2.894, 12.087], [9.791, 2.584, 9.574], [6.267, 6.156, 8.097], [3.844, 6.795, 12.598], [4.55, 5.86, 6.187], [1.908, 0.239, 11.357], [10.116, 6.56, 5.2], [7.469, 5.895, 5.881], [5.995, 3.833, 6.658], [8.076, 2.392, 7.115], [5.735, 0.562, 9.35], [4.133, 9.243, 11.739], [9.087, 5.544, 5.992], [9.623, 2.349, 11.164], [3.85, 4.76, 8.358], [9.919, 8.624, 11.351], [1.83, 7.845, 11.455], [5.122, 7.094, 10.304], [0.637, 8.206, 10.42], [6.465, 2.39, 7.14], [8.417, 3.268, 11.654], [0.324, 6.757, 9.704], [7.5, 6.906, 12.338], [6.408, 8.357, 16.346], [8.177, 0.854, 19.679], [4.68, 0.528, 21.86], [8.172, 1.789, 23.439], [2.926, 1.924, 20.048], [1.155, 5.981, 19.792], [2.946, 3.316, 18.58], [6.418, 2.94, 23.868], [4.656, 4.695, 18.114], [8.202, 5.939, 19.682], [9.918, 4.375, 22.336], [9.934, 7.19, 20.052], [4.679, 5.777, 21.854], [9.924, 0.499, 23.813], [1.168, 0.533, 21.855], [4.674, 7.037, 23.436], [9.998, 5.219, 16.113], [8.347, 7.37, 18.086], [9.927, 8.19, 23.866], [8.175, 8.505, 22.052], [4.676, 8.504, 22.047], [6.401, 9.874, 20.143], [0.042, 7.988, 15.743], [4.672, 1.789, 23.439], [4.588, 7.34, 18.077], [4.661, 6.031, 19.731], [1.445, 2.139, 17.956], [6.401, 3.326, 18.618], [2.939, 4.609, 20.201], [1.169, 1.79, 23.438], [8.246, 9.858, 18.265], [1.168, 3.257, 22.046], [1.171, 7.04, 23.432], [4.662, 2.184, 18.17], [2.651, 5.604, 15.612], [1.022, 6.295, 16.492], [6.428, 0.499, 23.81], [4.671, 3.251, 22.044], [2.921, 5.748, 23.798], [9.924, 9.627, 22.339], [8.167, 5.783, 21.855], [2.92, 4.37, 22.334], [8.169, 3.256, 22.048], [1.163, 5.78, 21.852], [6.362, 4.617, 20.228], [1.457, 4.871, 18.098], [6.397, 1.923, 20.102], [9.906, 8.646, 18.685], [2.971, 9.893, 20.088], [2.922, 8.187, 23.864], [7.808, 4.753, 18.112], [4.707, 0.76, 19.744], [2.925, 7.148, 19.943], [6.422, 5.748, 23.812], [6.443, 7.119, 19.825], [6.422, 8.189, 23.869], [1.138, 0.881, 19.66], [6.427, 9.623, 22.342], [8.18, 0.532, 21.857], [2.972, 8.641, 18.456], [6.543, 8.586, 18.407], [6.42, 4.374, 22.338], [0.496, 2.416, 12.124], [9.919, 2.941, 23.866], [2.922, 0.498, 23.806], [8.173, 7.037, 23.44], [2.92, 2.939, 23.864], [0.618, 10.497, 13.665], [9.927, 1.875, 19.751], [1.174, 8.507, 22.042], [9.918, 5.749, 23.808], [2.925, 9.623, 22.339], [2.976, 8.892, 16.369], [4.918, 9.906, 15.812], [1.112, 10.024, 15.904], [8.418, 9.583, 9.854], [1.046, 9.924, 18.181], [7.885, 2.107, 18.059], [9.925, 4.696, 20.104], [1.142, 7.429, 18.203], [9.85, 3.477, 18.012], [0.132, 8.032, 13.404], [9.941, 9.897, 20.238], [1.639, 3.946, 14.167], [4.786, 9.913, 18.151], [4.75, 6.033, 16.139], [8.393, 6.922, 15.786], [9.63, 0.699, 11.388]]}, "structure_after_r2SCAN": {"cell_angstrom": [10.5, 10.5, 29.0], "elements": "O O Si O O O O Si Si O O Si O O O Si O O Si Si Si O O Si O O O Si O O Si Si O O O O O Si Si O O O Si Si O O Si O O Si O O O O O O O O O Si O Si Si O O O O Si Si O O Si O Hf O Hf O Hf Hf O O Hf Hf O O O O Hf O O O O O O O Hf O Hf O Hf O Hf O O Hf O O Hf O O O Hf O Hf O O O O O Hf O O O Hf O O O O Hf Hf O Hf Hf Hf O O O Hf O O O O O Hf O Pb Ca Pb O O O O Ca Ca O Pb O Pb Ca O", "tags": "0111010001010011100100100000110011000100101011101110101000011010111101111122111211212222112221121111121221112222222211111211121212211212222112221111111111111111", "positions_angstrom": [[2.293, 9.936, 7.107], [6.746, 0.255, 10.559], [4.839, 7.773, 11.762], [2.662, 5.515, 10.606], [10.026, 10.475, 7.312], [8.612, 7.225, 13.388], [7.614, 9.796, 6.003], [3.198, 8.731, 6.512], [0.568, 2.601, 8.58], [3.489, 3.819, 13.095], [9.346, 1.275, 5.215], [3.561, 0.153, 11.256], [1.461, 1.271, 8.587], [9.196, 4.045, 5.346], [5.849, 3.024, 12.156], [6.4, 6.196, 9.729], [6.23, 7.831, 12.574], [6.15, 9.936, 8.159], [1.002, 10.329, 8.006], [6.969, 4.014, 11.62], [3.392, 6.002, 7.388], [3.493, 7.612, 7.665], [7.109, 5.292, 12.6], [0.441, 7.893, 5.712], [5.853, 1.203, 6.197], [0.282, 7.858, 7.354], [1.754, 5.787, 7.455], [6.083, 5.442, 6.654], [7.655, 6.918, 10.601], [4.185, 0.416, 9.772], [0.398, 6.431, 8.164], [9.341, 2.633, 6.136], [6.527, 4.636, 10.172], [3.789, 3.157, 10.513], [2.081, 8.043, 5.44], [0.166, 2.857, 7.038], [4.703, 9.292, 6.03], [2.982, 4.252, 9.671], [6.062, 10.117, 6.542], [10.09, 9.16, 5.131], [1.273, 5.918, 12.953], [6.029, 2.026, 8.658], [2.406, 6.384, 11.931], [9.2, 10.286, 5.907], [0.916, 9.329, 9.281], [1.539, 3.737, 9.161], [0.631, 0.708, 12.145], [9.614, 5.577, 7.568], [3.998, 1.282, 12.327], [4.232, 2.879, 12.075], [9.768, 2.601, 9.534], [6.267, 6.156, 8.097], [3.841, 6.79, 12.577], [4.55, 5.86, 6.187], [1.928, 0.224, 11.284], [10.116, 6.56, 5.2], [7.469, 5.895, 5.881], [5.995, 3.833, 6.658], [8.076, 2.392, 7.115], [5.757, 0.562, 9.351], [4.177, 9.234, 11.721], [9.087, 5.544, 5.992], [9.606, 2.323, 11.116], [3.85, 4.76, 8.358], [9.923, 8.617, 11.318], [1.873, 7.86, 11.39], [5.136, 7.076, 10.294], [0.646, 8.2, 10.402], [6.465, 2.39, 7.14], [8.378, 3.199, 11.619], [0.311, 6.748, 9.7], [7.519, 6.852, 12.319], [6.475, 8.56, 16.182], [8.268, 1.12, 19.476], [4.77, 0.795, 21.658], [8.262, 2.056, 23.237], [3.015, 2.196, 19.858], [1.235, 6.252, 19.618], [3.041, 3.563, 18.396], [6.508, 3.208, 23.666], [4.738, 4.949, 17.904], [8.278, 6.199, 19.486], [10.008, 4.642, 22.134], [10.015, 7.457, 19.87], [4.769, 6.044, 21.652], [10.015, 0.766, 23.611], [1.258, 0.8, 21.653], [4.764, 7.304, 23.234], [10.168, 5.381, 15.904], [8.43, 7.634, 17.928], [10.018, 8.457, 23.664], [8.265, 8.772, 21.85], [4.767, 8.771, 21.845], [6.49, 10.147, 19.935], [0.083, 8.164, 15.655], [4.763, 2.056, 23.237], [4.657, 7.579, 17.895], [4.746, 6.279, 19.543], [1.55, 2.397, 17.745], [6.488, 3.583, 18.402], [3.037, 4.877, 20.002], [1.26, 2.057, 23.235], [8.333, 10.123, 18.067], [1.259, 3.524, 21.844], [1.261, 7.307, 23.23], [4.751, 2.432, 17.967], [2.71, 5.768, 15.409], [1.143, 6.5, 16.357], [6.518, 0.766, 23.608], [4.762, 3.518, 21.842], [3.011, 6.015, 23.596], [10.015, 9.894, 22.137], [8.258, 6.05, 21.653], [3.01, 4.637, 22.131], [8.259, 3.523, 21.846], [1.253, 6.048, 21.65], [6.468, 4.88, 20.009], [1.555, 5.128, 17.924], [6.487, 2.194, 19.894], [9.997, 8.902, 18.496], [3.061, 10.166, 19.896], [3.012, 8.454, 23.662], [7.871, 5.056, 17.854], [4.798, 1.025, 19.546], [3.02, 7.42, 19.776], [6.513, 6.015, 23.61], [6.517, 7.386, 19.633], [6.512, 8.456, 23.667], [1.233, 1.136, 19.467], [6.518, 9.89, 22.139], [8.27, 0.799, 21.655], [3.054, 8.884, 18.295], [6.634, 8.852, 18.233], [6.511, 4.641, 22.136], [0.483, 2.401, 12.052], [10.01, 3.208, 23.664], [3.012, 0.765, 23.604], [8.264, 7.304, 23.238], [3.011, 3.206, 23.662], [0.608, 10.486, 13.55], [10.026, 2.135, 19.544], [1.264, 8.774, 21.84], [10.008, 6.016, 23.606], [3.015, 9.89, 22.137], [3.047, 9.037, 16.179], [4.987, 10.098, 15.626], [1.196, 10.186, 15.742], [8.406, 9.517, 9.837], [1.16, 10.172, 17.992], [7.982, 2.378, 17.858], [10.004, 4.962, 19.883], [1.237, 7.679, 18.044], [9.939, 3.712, 17.834], [0.131, 8.061, 13.378], [10.038, 10.168, 20.03], [1.606, 4.068, 14.213], [4.86, 10.158, 17.954], [4.833, 6.322, 15.972], [8.439, 6.955, 15.764], [9.646, 0.672, 11.278]]}, "run_times": ["melt and quench of 2 cells with the learned potential PET-MAD, 64 runs (160 atoms): 2,418 to 5,605 s each on 4 vCPUs (AMD EPYC, Intel Xeon).", "r²SCAN relaxation, 128 runs (160 atoms): 101 to 1,026 s each on 16 vCPUs (AMD EPYC, Intel Xeon).", "HSE06 single point, 4 runs (160 atoms): 413 to 654 s each on 16 vCPUs (AMD EPYC)."]}